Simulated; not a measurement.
{"formula": "MgGa2SiN4", "space_group": "I-42m", "property": "vacancy", "of": {"defect": "N vacancy", "charge": 0}, "method": {"name": "r²SCAN supercell, relaxed in a fixed cell", "program": "dft", "known_error": "In 25 pure metals the vacancy's energy was 0.3 eV from the measured one on average and up to 1.1 eV off, and five vacancies other than O's in compounds with a gap were 0.2 to 1.1 eV too low; no alloy or metallic compound was checked, and of magnetic compounds only two oxides, whose O vacancies were 0.3 and 0.9 eV too high."}, "notes": ["It is in a supercell of 96 atoms that repeats every 10.5 Å.", "In the compound the chemical potential of N is at most its element's, and wherever it is lower, the vacancy costs less by as much.", "Only the neutral defect was calculated, though in a crystal with a gap a charged one may cost less.", "The remaining notes are on the crystal's structure and ground state.", "The gap in r²SCAN is typically 20 to 30% too narrow, by our tests."], "structure": {"cell": {"a": 4.538, "c": 8.505}, "sites": [["Mg", "2a", 0, 0, 0], ["Ga", "4d", 0, 0.5, 0.25], ["Si", "2b", 0, 0, 0.5], ["N", "8i", 0.2211, 0.2211, 0.3793]], "relaxed_in": "r²SCAN", "starting_structure": "a calculated one from the Alexandria database"}, "values": {"formation_energy_with_its_atom_put_in_its_element_eV": 4.77, "the_same_with_no_atom_moved_eV": 5.03, "element_as": "N₂ molecules", "change_of_net_moment_muB": 1.0}, "ground_state": {"method": "r²SCAN", "program": "dft", "energy_above_hull_meV_per_atom": 29, "magnetic_order": "none"}, "notes_on_the_results": {"notes": ["Relaxing moves the nearest atoms: 1 Si by 0.01 Å inwards; 2 Ga by up to 0.12 Å inwards; 1 Mg by 0.08 Å inwards.", "The crystal's gap in r²SCAN is 3.32 eV, and the vacancy leaves 1.0 electrons in it, about 2.4 eV above the valence band. Further filled levels lie up to about 0.2 eV above the valence band.", "A learned potential (PET-OMat) gave DFT its first guess, and found no other low minimum by pushing the atoms around this vacancy."]}, "run_times": {"this_property": ["The learned potential PET-OMat, relaxations of a supercell with a vacancy (95 atoms, 1 defect position): 78 s on 16 vCPUs (AMD EPYC).", "r²SCAN relaxation in a fixed cell, 3 runs (8 k-points): from 42 s (96 atoms, 4 steps) to 1.8 min (95 atoms, spin-polarised, 7 steps) on 16 vCPUs (AMD EPYC), summing to 3.8 min.", "r²SCAN single point (95 atoms, 8 k-points, spin-polarised): 4 s on one H100 GPU.", "r²SCAN single point, 3 runs: from 5 s (8 atoms, 96 k-points) to 2.4 min (95 atoms, 8 k-points, spin-polarised) on 4 vCPUs, summing to 2.6 min.", "r²SCAN single point, 2 runs (95 atoms, spin-polarised): 71 s (8 k-points) and 2.5 min (18 k-points) on 16 vCPUs (AMD EPYC).", "Together these used 2.5 vCPU-hours and 4 s of an H100.", "Its runs, timed or not, include those on the perfect crystal, but not any shared ones behind its element's energy."]}}